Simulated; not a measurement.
{"formula": "Cr4Rh5Ir4", "space_group": "I4/m", "property": "Mössbauer parameters", "of": {"nucleus": "193Ir"}, "method": {"name": "r²SCAN", "program": "dft", "known_error": "These runs use the DFT code's usual PAW data, as the ground state did."}, "notes": ["The hyperfine field rests on the calculated magnetic order, leaves out its orbital and dipolar parts, which can be as large, and isn't given as a value. It has hardly been tested at this nucleus, and may be several times off.", "Spin–orbit coupling is left out, which can move the gradients at and beside Ir. In our tests it moved some heavy elements' by next to nothing, and Bi's in Bi₂Se₃ by over half.", "The gradients are those of the magnetic state, whose order, uneven filling of the orbitals or slight distortion can give a site a gradient or an asymmetry that the structure's symmetry forbids.", "The remaining notes are on the crystal's structure and ground state.", "r²SCAN puts the magnetic metals Cr, Fe and Co too low in energy beside many of their compounds, so one that has been made can seem unstable, most of all where that element is among its competing phases.", "r²SCAN can give a metal moments that are too large, or that the real one lacks, and can choose the wrong order."], "values": {"sites": {"Ir": {"isomer_shift_mm_per_s": 0.76, "quadrupole_splitting_mm_per_s": 0.28, "Vzz_1e21_V_per_m2": 1.76, "asymmetry": 0.48, "Vzz_axis": "at right angles to c", "contact_hyperfine_field_T": null}}}, "structure": {"cell": {"a": 9.664, "c": 3.808}, "sites": [["Cr", "8h", 0.1513, 0.2263, 0], ["Rh", "2a", 0, 0, 0], ["Rh", "8h", 0.3083, 0.4597, 0], ["Ir", "8h", 0.0795, 0.616, 0]], "relaxed_in": "r²SCAN", "starting_structure": "a calculated one from the Alexandria database"}, "ground_state": {"method": "r²SCAN", "program": "dft", "energy_above_hull_meV_per_atom": 43, "magnetic_order": "antiferromagnetic"}, "notes_on_the_results": {"notes": ["The parameters are for atoms at rest. Velocities are for the γ ray of 73 keV. The splitting has the sign of eQVzz, for the ground level's tabulated quadrupole moment Q of +751 mb (Stone, IAEA, INDC(NDS)-0833, 2021).", "At Ir the calculation gives a contact hyperfine field of size 2.0 T.", "By Löwdin's projections in the DFT code, Ir's d orbitals hold 7.90 electrons, and dxy + dx²−y² − (dxz + dyz)/2 − dz² is −0.03, with z along the axis of Vzz. These counts move charge from anions to cations, so they compare only between sites with like neighbours, and to about 0.03 electron. A positive imbalance makes Vzz more positive, but uneven p orbitals, which aren't counted, often outweigh it.", "The isomer shift is against Ir metal, from the density at the nucleus by a straight line that is fitted to the measured shifts of 7 sites. So few sites make the known error itself unsure, and five of them are complex ions, which we calculated in salts of our own choice."]}, "run_times": {"this_property": ["r²SCAN single point with electric field gradients (26 atoms, 288 k-points, spin-polarised): 1.9 min on 16 vCPUs (Intel Xeon).", "r²SCAN single point with electric field gradients on a coarser k-mesh as a check (26 atoms, 144 k-points, spin-polarised): 50 s on 16 vCPUs (Intel Xeon).", "r²SCAN single point (26 atoms, 252 k-points, spin-polarised): 1.7 min on 16 vCPUs (Intel Xeon).", "Together these used 72 vCPU-minutes."]}}